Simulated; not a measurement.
{"step": "TaCl5* → TaCl4* + Cl*", "covered_by": "Cl*, 12 in the cell, or 7.9 a nm²", "face": "TaSi₂(10-12)", "about": "Part of a network of reactions for the thermal atomic layer deposition of TaSi2 on itself. The slab was cut from the crystal at rev-vdW-DF2's lattice (a = 4.800, c = 6.586 Å), and is 7.6 Å thick, with its lowest 52% of atoms held and Si outermost. In rev-vdW-DF2 it had the lowest surface energy of 24 endings of 6 low-index faces that aren't polar, each in its smallest cell, at chemical potentials midway between those of the film's equilibria with its two neighbouring solids. In rev-vdW-DF2's tests of this slab with Cl, CO and an adatom, a finer k-mesh than the energies' moved an energy of adsorption by up to 0.009 eV (0.6%), a wider cell (where the site was the same) by 0.01 eV (0.7%), and more held layers by 0.06 eV (3.8%), where the percentages are of those energies' mean size.", "method": "Plane-wave PAW DFT in our DFT code. rev-vdW-DF2 made the structures and vibrations, from starts that learned potentials proposed, and r²SCAN+rVV10, optB88-vdW and RPBE are single points on those structures. optB88-vdW is close kin to rev-vdW-DF2, so their agreement shows little. RPBE has no dispersion, so it binds large fragments too weakly, to the slab and to each other. A star marks what is adsorbed. Energies are electronic, with no zero-point energy unless they say so. PET-MAD ran with D3 dispersion. The slab is Ta27Si60, with its lowest 45 atoms held, in a cell of 1.53 nm² by 27.5 Å, with a dipole correction. Its k-mesh is 2×2 shifted for structures and 3×3 shifted for energies, which are extrapolated from a Gaussian smearing of 0.2 eV. Each energy had a search for lower electronic states. rev-vdW-DF2's also tested for a magnet, and the other methods have spin only where it found one. In a bond or a structure the slab's atoms are marked (s) and the layer's (l), and z is from the slab's highest atom under the layer alone. Atoms count as bonded within 1.22 times the sum of their covalent radii plus 0.1 Å, and hollows of different stacking aren't told apart. Wavenumbers are with the slab held still, so by the reduced mass the stretch of a bond to one of its atoms is too low, by up to about half where that atom is much the lighter. The layer is held still too, so the stretch of a heavy atom's bond to one of its light atoms can be several times too low. The layer's copies are spectators, and whatever the equation names is added to them. Every structure has that same count, which stay whole on the slab but are arranged anew, and its energy is taken against the layer alone, as its own search arranged it, which needn't be the lowest way. What is added can squeeze the spectators into the rest of a small cell, which can cost more than on a wide face at this coverage. Only a metal atom that is added, bare or in a complex, may bond to spectators, and not if one of its ligands is their like. Any other bond to one counts as another species, and so as another step. Whether such a layer would form, or last at a process's temperature, isn't tested here. Each reactant and product is at its lowest found, in a cell of its own with the whole layer. But TaCl5* was sought by landing the free molecule, so a lower form may lie behind a barrier. A path may pass through such a form, and the values still count from the given one.", "the_layer_alone_in_rev-vdW-DF2": {"copies_by_their_bonds": {"Cl to 1 Si and 1 Ta": 6, "Cl to 1 Si": 5, "Cl to 2 Ta": 1}, "it_rebuilds_the_face": "It moves atoms of the slab by up to about 1.3 Å."}, "search": "The learned potential PET-MAD began 18 scans and 40 guesses with the bonds half made, tried tops in 64 further arrangements of the spectators, and refined the lowest. DFT tried 3 of its lowest paths, and a lower one may exist. Moves between sites, of the spectators too, are taken to be faster than the step.", "known_errors": ["Against 15 barriers of small molecules on Ru, Rh, Ir and NiAl, derived from measurements (three are those of functionals that match molecular beams, one of them RPBE), the mean absolute error was 0.41 eV (46% of the mean size) in rev-vdW-DF2, 0.50 (55%) in r²SCAN+rVV10, 0.35 (39%) in optB88-vdW and 0.16 (18%) in RPBE. On average rev-vdW-DF2 put the 7 from the gas 0.56 eV (77%) too low, the 5 splittings on the surface 0.29 eV (31%) too low and the 3 recombinations 0.28 eV (22%) too high. In rev-vdW-DF2, 29 differences between them of over 0.2 eV (0.87 on average) were 58% off, and 86% had the right sign. So rev-vdW-DF2 missed our pass mark (0.2 eV and 25%, with differences under 50% off and 85% right in sign). RPBE met it. Trends between faces are barely tested. No measured case had a halogen, a precursor or a large ligand, or was on Mo or a silicide.", "In all 26 whole reactions that were checked against tabulated enthalpies (of metal halides, carbonyls and RuO₄), all four methods put the way from the gaseous precursor to the film too far uphill, by a mean 1.6 to 1.9 eV a molecule (47% to 57% of the mean size). Their spread doesn't show this error, and how it's shared among the steps is unknown.", "That check is of clean faces. Among spectators only two values were checked, water's binding among O on Ru and CO's barrier to burning among O on Rh (with 0.44 of a layer, against the measured 0.5), and the mean absolute error was 0.18 eV (20% of the mean size) in rev-vdW-DF2, 0.33 (37%) in r²SCAN+rVV10, 0.18 (21%) in optB88-vdW and 0.27 (30%) in RPBE. These are too few for a pass.", "A lower arrangement may exist. A fragment that is no step's reactant has seldom had such a start.", "Of 161 random states and tops on covered faces, a search twice as long from another seed found one lower by over 0.1 eV for 29 (18%), by 1.12 eV at most, and only a higher one for 25. It found one for 1 of the 2 that had none.", "In 14 random cases with no spin in the narrower cells, VASP's r²SCAN+rVV10 gave the saddles' heights over their two ends within 0.008 eV of this program's on average (1.0% of their mean size), and 0.04 eV at worst."], "outcome": "The top is a saddle that was converged on DFT's forces, with a negative curvature along its mode. DFT relaxations from its two sides gave the structures before and after it. Those could stop at 0.05 eV/Å, so either may be a shelf and no true minimum.", "top_above_the_reactants_eV": {"covered": {"r²SCAN+rVV10": 1.94, "optB88-vdW": 1.83, "RPBE": 3.38}, "clean": {"rev-vdW-DF2": 0.28, "r²SCAN+rVV10": 0.27, "optB88-vdW": 0.27, "RPBE": 0.24}}, "top_above_the_free_molecule_eV": {"covered": {"r²SCAN+rVV10": 1.49, "optB88-vdW": 1.24, "RPBE": 3.61, "signs": "agree"}, "clean": {"rev-vdW-DF2": -1.53, "r²SCAN+rVV10": -1.59, "RPBE": 0.18}}, "rise_of_the_top_from_the_clean_face_eV": {"r²SCAN+rVV10": 3.07, "optB88-vdW": 2.63, "RPBE": 3.43, "signs": "agree"}, "rates": {"about": "By transition-state theory, at kT/h over the highest in free energy of the top and the two sides, with no tunnelling, diffusion or count of equivalent paths. Where two fragments meet, a constant is per site, and is to be multiplied by both coverages. The adsorbate's atoms vibrate harmonically on a rigid slab, with imaginary modes and those under 50 cm⁻¹ raised to that, which understates the entropy of what is loosely bound. They leave out the layer's own vibrations and the entropy of its arrangements. The products apart have no energy here, so no rise to them is counted.", "°C": [200, 300, 400], "forward": {"rev-vdW-DF2_zero_point_change_to_the_top_eV": -0.01, "rev-vdW-DF2_prefactor_over_the_top_at_300_°C_per_s": "6.2e+11", "log10_rate_constant_per_s": {"rev-vdW-DF2": [-7.4, -4.1, -1.7], "r²SCAN+rVV10": [-8.8, -5.2, -2.7], "optB88-vdW": [-7.7, -4.3, -1.9], "RPBE": [-24.1, -17.9, -13.4], "range": [16.7, 13.8, 11.7], "range_without_RPBE": [1.4, 1.1, 1.0]}}, "from_the_gas": {"about": "Of an ideal gas that is trapped at every collision, and then either leaves or takes this step, on 15 sites a nm². It assumes a free way to where the path begins, which may be a ready hole in the layer, so the real chance may be orders of magnitude lower.", "collisions_per_site_and_s_at_10_Pa": [4300.0, 3900.0, 3600.0], "log10_chance_per_collision_if_the_way_in_is_free": {"rev-vdW-DF2": [-20.3, -17.5, -15.5], "r²SCAN+rVV10": [-21.4, -18.4, -16.3], "optB88-vdW": [-18.8, -16.3, -14.5], "RPBE": [-44.0, -37.1, -32.2], "range": [25.2, 20.8, 17.7], "range_without_RPBE": [2.6, 2.1, 1.8]}}}, "in_rev-vdW-DF2": {"apart": {"TaCl5*": "it lies clear of the slab", "Cl*": "Cl to 2 Ta"}, "along_the_path": {"before": {"eV_against_the_top_on_the_structures_mesh": -0.41, "parting_Ta1–Cl6_Å": 2.63, "bonded": "Ta to 1 Si; Cl to 1 Ta"}, "top": {"eV_against_the_top_on_the_structures_mesh": 0.0, "parting_Ta1–Cl6_Å": 3.37, "bonded": "Ta to 1 Si; Cl to 1 Si and 1 Ta"}, "after": {"eV_against_the_top_on_the_structures_mesh": -0.26, "parting_Ta1–Cl6_Å": 4.19, "bonded": "Ta to 1 Si; Cl to 1 Si and 1 Ta"}}, "at_the_top": {"bonds_to_the_slab_Å": {"Ta1–Si(s)": [2.77], "Cl6–Ta(s)": [2.53], "Cl6–Si(s)": [2.69]}, "own_bonds_Å": {"Ta1–Cl2": 2.28, "Ta1–Cl3": 2.31, "Ta1–Cl4": 2.28, "Ta1–Cl5": 2.3}, "bader_charge_e": -0.43, "bader_charges_e": {"Ta1": 2.12, "Cl2": -0.47, "Cl3": -0.51, "Cl4": -0.47, "Cl5": -0.49, "Cl6": -0.6}, "work_function_eV": {"the_layer_alone": 5.36, "with_it": 5.38}, "wavenumbers_cm-1": "17 39 45 53 64 70 87 107 123 134 167 169 189 254 340 362 380 384", "to_the_nearest_spectators_Å": ["Cl3–Cl(l) 3.07", "Cl6–Cl(l) 3.11", "Cl5–Cl(l) 3.15"], "structure_Å": "Ta1 0.00 0.00 2.95; Cl2 -1.52 1.27 4.08; Cl3 1.35 1.87 2.77; Cl4 1.66 -1.10 4.07; Cl5 -1.44 -1.79 3.03; Cl6 0.91 -2.68 1.12; Si(s) -0.20 0.13 0.19; Ta(s) 1.51 -2.59 -1.34; Si(s) -0.93 -3.50 -0.65; Cl(l) 2.34 3.37 0.28; Cl(l) 1.18 -5.78 1.37; Cl(l) -4.26 -1.32 1.71"}}, "notes": ["TaCl5* is bound differently on the clean face (Ta to 5 Si and 2 Ta; Cl to 1 Si (×2); Cl to 1 Ta (×2)), so the two faces' values are of unlike states.", "In RPBE the reactant lies above the free molecule at this structure, so barriers and rates from that state mean little there."], "doubts": ["Some of these results are doubtful; see the notes after them."], "notes_on_the_results": {"doubts": ["TaCl5*, with the layer, moves an atom of the slab by about 1.3 Å, so it doesn't simply lie on the face as that was cut.", "Cl*, with the layer, moves an atom of the slab by about 1.5 Å, so it doesn't simply lie on the face as that was cut.", "On a rigid slab the saddle has no imaginary mode, so its lowest one is left out of the rates.", "The top, with the layer, moves an atom of the slab by about 1.52 Å, so it doesn't simply lie on the face as that was cut."]}, "run_times": ["a search for a fragment's layers with the learned potential PET-MAD (108 atoms): 3,490 s on 16 vCPUs (AMD EPYC).", "anneals by molecular dynamics, and relaxations with a learned potential, and not DFT (99 atoms): 97 s on one shared H100.", "relaxations with a learned potential, and not DFT (99 atoms): 2 s on one shared H100.", "rev-vdW-DF2 relaxation of a slab in our DFT code, 5 runs (99 atoms): 101 to 221 s each on 16 vCPUs (AMD EPYC, Intel Xeon).", "rev-vdW-DF2 single point on a slab in our DFT code, with a search for lower electronic states, 4 runs (99 to 105 atoms): 120 to 706 s each on 16 vCPUs (AMD EPYC, Intel Xeon).", "a search for a fragment's poses with the learned potential PET-MAD (93 atoms): 1,652 s on 16 vCPUs (AMD EPYC).", "a search for a step's saddles with the learned potential PET-MAD, 2 runs (93 to 105 atoms): 763 to 2,400 s each on 16 vCPUs (AMD EPYC, Intel Xeon).", "a search for a fragment's poses among spectators with the learned potential PET-MAD (105 atoms): 1,383 s on 16 vCPUs (Intel Xeon).", "rev-vdW-DF2 search for a saddle and its ends in our DFT code, with the learned potential PET-MAD choosing the steps (105 atoms): 1,387 s on 16 vCPUs (AMD EPYC).", "r²SCAN+rVV10 single point on a slab in our DFT code, with a search for lower electronic states, 2 runs (99 to 105 atoms): 391 to 1,428 s each on 16 vCPUs (Intel Xeon).", "optB88-vdW single point on a slab in our DFT code, with a search for lower electronic states, 2 runs (99 to 105 atoms): 81 to 103 s each on 16 vCPUs (AMD EPYC, Intel Xeon).", "RPBE single point on a slab in our DFT code, with a search for lower electronic states, 2 runs (99 to 105 atoms): 65 to 88 s each on 16 vCPUs (AMD EPYC, Intel Xeon).", "rev-vdW-DF2 force constants of an adsorbate by finite differences in our DFT code (105 atoms): 2,164 s on 16 vCPUs (Intel Xeon)."]}